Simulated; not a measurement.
{"formula": "LiNbO3", "space_group": "R3c", "property": "relaxed structure and formation energy", "method": {"name": "r²SCAN", "program": "dft", "known_error": "On oxides and halides in our tests, it missed measured formation enthalpies by 0.07 eV per atom and volumes by 1% on average. Its competing phases and elements may have used any of our builds. Put on one zero, their energies agreed within 0.13 meV per atom in nine of ten, but about one magnetic run in fifty ended in another state."}, "notes": ["The hull is built from a list of measured and predicted phases of these elements, in the same method. Most of those were relaxed by a learned potential and then loosely by DFT, which in a few left the potential's cell as it was.", "In our tests the cohesive energies of 22 transition metals missed by 0.4 eV per atom on average, and a compound carries its elements' errors in proportion.", "The formation energy is relative to bcc Li, bcc Nb and O₂ molecules.", "In a wide-gap oxide of Ti, V, Nb, Ta, Mo or W, the gap in r²SCAN is typically 0 to 15% below the measured edge of absorption, by our tests."], "values": {"formation_energy_eV_per_atom": -2.797, "energy_above_hull_meV_per_atom": 0, "cohesive_energy_eV_per_atom": 6.1, "band_gap_eV": 4.0, "gap_is_direct": false, "least_direct_gap_eV": 4.07, "density_g_per_cm3": 4.64, "volume_Å3_per_atom": 10.58, "magnetic_order": "none", "dimensions_of_bonding": 3, "is_polar": true, "nearest_neighbours_Å": {"Nb–O": 1.88, "Li–O": 2.05}, "neighbours": {"Li": "6 O (3 at 2.05 and 3 at 2.24 Å) [LiO₆ octahedron, angles 75 to 108°]", "Nb": "6 O (3 at 1.88 and 3 at 2.14 Å) [NbO₆ octahedron, uneven bonds, angles 80 to 100°]", "O": "2 Nb at 1.88 and 2.14 Å and 2 Li at 2.05 and 2.24 Å"}, "shortest_distances_of_other_pairs_Å": {"Li–Nb": 3.03, "Li–Li": 3.76, "Nb–Nb": 3.76}, "lowest_mixture_of_other_formulas": [{"formula": "LiNb3O8", "space_group": "P2_1/c", "share_of_atoms": 0.6, "formation_energy_eV_per_atom": -2.864, "structure_is_from": "the Materials Project"}, {"formula": "Li3NbO4", "space_group": "I-43m", "share_of_atoms": 0.4, "formation_energy_eV_per_atom": -2.628, "structure_is_from": "the Materials Project"}], "energy_above_that_mixture_meV_per_atom": -27}, "measured": ["Measured at 300 K: a = 5.151 Å and c = 13.865 Å (Boysen and Altorfer, Acta Crystallographica B, 1994; COD 2101175). The relaxed volume is 0.4% smaller. In the measured cell, the relaxed fractional coordinates put every atom within 0.02 Å of its measured place.", "The measured enthalpy of formation is −2.782 eV per atom, at 298 K, by oxide melt solution calorimetry, taken here to be of the form with space group R3c (Sahu et al., Journal of Materials Chemistry C, 2015).", "The measured optical gap is 3.95 eV, taking the gap as indirect, at an unstated temperature, by optical absorption, on a near-stoichiometric single crystal, taken here to be of the form with space group R3c (Bhatt et al., Physica Status Solidi A, 2012).", "The measured linear thermal expansion is 2.88 × 10⁻⁶/K, along c, from 303 to 767 K, on a near-stoichiometric single crystal (Yao et al., Journal of Alloys and Compounds, 2008). Expansion usually quickens as a crystal warms, so a value that takes in higher temperatures tends to lie above the one at 300 K.", "The measured linear thermal expansion is 17.18 × 10⁻⁶/K, in the basal plane, from 303 to 767 K, on a near-stoichiometric single crystal (Yao et al., Journal of Alloys and Compounds, 2008). Expansion usually quickens as a crystal warms, so a value that takes in higher temperatures tends to lie above the one at 300 K.", "The measured static permittivity is 26.5, along c, at constant strain, at about 296 K, from the permittivity at constant stress, on a single crystal of nearly congruent composition (Kushibiki et al., Journal of Applied Physics, 2002).", "The measured static permittivity is 45, in the basal plane, at constant strain, at about 296 K, from the permittivity at constant stress, on a single crystal of nearly congruent composition (Kushibiki et al., Journal of Applied Physics, 2002).", "The measured electronic permittivity is 4.6, along c (quoted by Li et al., Scientific Reports, 2016).", "The measured refractive index is 2.13, for light of 1,550 nm polarised along c (quoted by Zhu et al., arXiv:2102.11956, 2021).", "The measured refractive index is 2.21, for light of 1,550 nm polarised in the basal plane (quoted by Zhu et al., arXiv:2102.11956, 2021).", "The measured spontaneous polarisation is 70 μC/cm², along c, at room temperature, on crystals (quoted by Diaz-Moreno et al., Materials, 2014).", "The measured quadrupole coupling of its Li atoms is 0.0552 MHz, for ⁷Li (quoted by Lynch, thesis, 2017).", "The measured quadrupole coupling of its Nb atoms is 22.02 MHz, for ⁹³Nb (quoted by Lynch, thesis, 2017).", "The measured activation energy for migration of its Li atoms is 1.18 eV, an activation energy of conduction, which may include making defects, from 430 to 890 °C, by impedance spectroscopy, on a near-stoichiometric single crystal (Tichy-Rács et al., arXiv:2403.06713, 2024).", "The measured elastic constants are C₁₁ = 199.2 GPa, C₁₂ = 54.9 GPa, C₁₃ = 68.2 GPa, C₃₃ = 234.6 GPa and C₄₄ = 59.7 GPa, at constant electric field, at about 296 K, from ultrasonic velocities, on a single crystal of nearly congruent composition (Kushibiki et al., Journal of Applied Physics, 2002).", "The measured elastic constant C₆₆ is 72.1 GPa, on a single crystal (quoted by Kawada et al., arXiv:2504.12752, 2025).", "A measured enthalpy of formation is usually for about 298 K, and from the elements in their standard states. It includes zero-point motion and the heat that the compound and its elements take up from 0 K, which a calculated formation energy leaves out.", "Measured: band gap 4.0 eV (approximate value).", "Measured: band gap 4.0 eV (trigonal).", "Measured: density 4.7 g/cm³ (point group 3m, single crystal).", "Measured: density 4.7 g/cm³ (single crystal, Li-deficient).", "Measured: density 4700 kg/m³ (single crystal, trigonal 3m).", "Measured: formation enthalpy -2.8299 eV/atom (hexagonal, 298 K).", "Measured: formation enthalpy -1338 kJ/mol.", "Measured: optical gap 3.68 eV (direct, stoichiometric composition).", "Measured: smallest direct gap 4.3 eV (single crystal, 298 K, direct transition).", "Measured: smallest direct gap 4.0 eV (single crystal, 298 K, direct transition).", "Measured: volume 10.61 Å³/atom (293 K, diffraction).", "Measured: volume 10.55 Å³/atom (diffraction).", "Measured: volume 10.62 Å³/atom (diffraction)."], "structure": {"cell": {"a": 5.138, "c": 13.885}, "sites": [["Li", "6a", 0, 0, 0], ["Nb", "6a", 0, 0, 0.218], ["O", "18b", 0.0448, 0.3436, 0.281]], "relaxed_in": "r²SCAN", "before_relaxation": {"source": "a calculated one from the Materials Project", "space_group": "P1", "cell": {"a": 5.23, "b": 5.58, "c": 30.292, "alpha": 87.38, "beta": 85.06, "gamma": 62.1}, "sites": [["Li", "1a", 0, 0, 0], ["Li", "1a", 0.0002, 0.5, 0.4999], ["Li", "1a", 0.0362, 0.6324, 0.2961], ["Li", "1a", 0.1438, 0.9286, 0.7857], ["Li", "1a", 0.2865, 0.3573, 0.0716], ["Li", "1a", 0.2861, 0.857, 0.5716], ["Li", "1a", 0.3248, 0.9831, 0.366], ["Li", "1a", 0.4286, 0.2857, 0.8571], ["Li", "1a", 0.5724, 0.2141, 0.6429], ["Li", "1a", 0.5716, 0.7136, 0.1429], ["Li", "1a", 0.7118, 0.1511, 0.4285], ["Li", "1a", 0.7153, 0.6428, 0.9286], ["Li", "1a", 0.8572, 0.5714, 0.7143], ["Li", "1a", 0.8578, 0.0724, 0.2136], ["Nb", "1a", 0.0287, 0.5557, 0.3966], ["Nb", "1a", 0.034, 0.0371, 0.8966], ["Nb", "1a", 0.1759, 0.4678, 0.1828], ["Nb", "1a", 0.1763, 0.9658, 0.6824], ["Nb", "1a", 0.3157, 0.9001, 0.4687], ["Nb", "1a", 0.3191, 0.3943, 0.9681], ["Nb", "1a", 0.4578, 0.8369, 0.2533], ["Nb", "1a", 0.4626, 0.3229, 0.7538], ["Nb", "1a", 0.6033, 0.2538, 0.5398], ["Nb", "1a", 0.6049, 0.7519, 0.0396], ["Nb", "1a", 0.7296, 0.2088, 0.3237], ["Nb", "1a", 0.7478, 0.68, 0.8252], ["Nb", "1a", 0.8894, 0.1102, 0.111], ["Nb", "1a", 0.8908, 0.6092, 0.611], ["O", "1a", 0.0105, 0.0721, 0.2741], ["O", "1a", 0.0098, 0.0981, 0.5242], ["O", "1a", 0.0246, 0.2693, 0.4353], ["O", "1a", 0.0499, 0.8807, 0.631], ["O", "1a", 0.0838, 0.7392, 0.4532], ["O", "1a", 0.1306, 0.3405, 0.6508], ["O", "1a", 0.1536, 0.523, 0.8095], ["O", "1a", 0.1536, 0.524, 0.5597], ["O", "1a", 0.165, 0.6973, 0.7222], ["O", "1a", 0.1927, 0.3093, 0.9166], ["O", "1a", 0.2291, 0.1657, 0.7381], ["O", "1a", 0.2735, 0.7688, 0.9365], ["O", "1a", 0.2954, 0.9521, 0.0953], ["O", "1a", 0.2967, 0.9521, 0.8452], ["O", "1a", 0.308, 0.1257, 0.0079], ["O", "1a", 0.3376, 0.7367, 0.2025], ["O", "1a", 0.372, 0.5943, 0.0238], ["O", "1a", 0.4215, 0.1901, 0.2208], ["O", "1a", 0.437, 0.3605, 0.3814], ["O", "1a", 0.4388, 0.3818, 0.1313], ["O", "1a", 0.4528, 0.5515, 0.2926], ["O", "1a", 0.4771, 0.169, 0.4885], ["O", "1a", 0.5348, 0.0063, 0.3096], ["O", "1a", 0.5585, 0.6275, 0.508], ["O", "1a", 0.577, 0.8159, 0.4172], ["O", "1a", 0.5823, 0.8087, 0.6667], ["O", "1a", 0.5939, 0.9835, 0.5794], ["O", "1a", 0.6212, 0.595, 0.7738], ["O", "1a", 0.6572, 0.452, 0.5955], ["O", "1a", 0.7021, 0.0546, 0.7936], ["O", "1a", 0.725, 0.2373, 0.9524], ["O", "1a", 0.7254, 0.2378, 0.7024], ["O", "1a", 0.7365, 0.4116, 0.865], ["O", "1a", 0.7638, 0.0238, 0.0597], ["O", "1a", 0.8005, 0.88, 0.8809], ["O", "1a", 0.8444, 0.4835, 0.0794], ["O", "1a", 0.8665, 0.6703, 0.2381], ["O", "1a", 0.8679, 0.6664, 0.9881], ["O", "1a", 0.8798, 0.8409, 0.1507], ["O", "1a", 0.9266, 0.437, 0.3454], ["O", "1a", 0.9432, 0.3103, 0.1669], ["O", "1a", 0.9822, 0.9133, 0.3643]]}}, "notes_on_the_results": {"notes": ["DFT reaches this structure both by itself and after a learned potential has taken the relaxation's first steps. No distortion of lower symmetry was looked for, except any that an order of spins or orbitals brings, so the crystal may be unstable against one.", "The crystal's relaxation began in space group P1 with 70 atoms in the primitive cell, and ended within 0.03 Å of the higher symmetry of space group R3c.", "Through its 6 O, Li shares a face with 1 Nb, edges with 3 Nb, and corners with 6 Li (Li–O–Li 123°) and 3 Nb. Through its 6 O, Nb shares a face with 1 Li, edges with 3 Li, and corners with 3 Li and 6 Nb (Nb–O–Nb 139°).", "Another structure of this formula, one from the Materials Project in space group P2_1/c, lies 29 meV per atom above the crystal.", "The relaxed crystal is itself among the listed phases, one from the Materials Project, and the Materials Project or the COD lists a sample in its space group.", "No moments survive from a start with parallel spins.", "The band gap is indirect, from a point near k = (0, 0, 0.43) to a point near k = (0.23, 0.38, 1). The least direct gap lies at Γ. Here k is in the reciprocal axes of the conventional cell."]}, "run_times": {"relaxation_and_ground_state": ["The learned potential PET-MAD, first guess at the structure, which DFT may not use (70 atoms): 42 s on 4 vCPUs (AMD EPYC).", "r²SCAN single point, 2 runs (70 atoms, spin-polarised): 27 s (20 k-points) and 50 s (25 k-points) on 16 vCPUs (AMD EPYC).", "r²SCAN single point, 2 runs (10 atoms): 12 s (108 k-points, spin-polarised) and 18 s (432 k-points) on 4 vCPUs (Intel Xeon).", "r²SCAN relaxation, 3 runs (70 atoms): from 38 s (16 k-points, 9 steps) to 3.9 min (25 k-points, 14 steps) on 16 vCPUs, summing to 5.3 min.", "r²SCAN relaxation (10 atoms, 108 k-points, 2 steps): 5 s on 4 vCPUs (AMD EPYC).", "r²SCAN single point with band energies, 2 runs (10 atoms, 108 k-points): 5 s (bands at 29 k-points) and 8 s (bands at 66 k-points) on 4 vCPUs (AMD EPYC).", "Together these used 1.9 vCPU-hours."]}}